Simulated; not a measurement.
{"formula": "Y8RhPd2", "space_group": "C2/m", "property": "electric field gradients and quadrupole couplings", "method": {"name": "r²SCAN", "program": "our DFT code", "known_error": "In our tests on 74 crystals, none a known magnet or with a U, 83 quadrupole couplings lay typically 10% from the measured ones, but small ones can be far off, and in four salts with nearly degenerate d orbitals Fe's Mössbauer splittings were mostly 1.6 to 3 times too large."}, "notes": ["The gradients are for atoms at rest. Vzz is the tensor's principal value of largest size. A coupling is the size of eQVzz/h, for the isotope's tabulated quadrupole moment Q (Stone, IAEA, INDC(NDS)-0833, 2021). A site's number counts its element's sites in the structure's order.", "The gradient at Pd is what is left of large parts that cancel. In our repeats of gradients over 0.3 × 10²¹ V/m² that passed our other checks, our DFT code's and VASP's sizes differed by over a quarter at 3 of 36 sites of Pd and 12 of 55 of Pt.", "The gradients are those of the magnetic state, whose order, uneven filling of the orbitals or slight distortion can give a site a gradient or an asymmetry that the structure's symmetry forbids. Where it makes a site's atoms differ, the largest is given. An NQR line leaves out the hyperfine field of that order, which would split it."], "caution": "Some of these results are doubtful; see the notes after them.", "values": {"sites": {"Y1": {"Vzz_1e21_V_per_m2": -5.91, "asymmetry": 0.73}, "Y2": {"Vzz_1e21_V_per_m2": -4.39, "asymmetry": 0.1}, "Y3": {"Vzz_1e21_V_per_m2": 1.27, "asymmetry": 0.96}, "Y4": {"Vzz_1e21_V_per_m2": 3.09, "asymmetry": 0.55}, "Rh": {"Vzz_1e21_V_per_m2": -4.48, "asymmetry": 0.42}, "Pd": {"Vzz_1e21_V_per_m2": -8.88, "asymmetry": 0.5, "Vzz_axis": "along b", "isotope": "105Pd", "quadrupole_coupling_size_MHz": 142, "highest_NQR_line_MHz": 40.7}}}, "structure": {"cell": {"a": 17.342, "b": 5.129, "c": 6.74, "beta": 105.8}, "sites": [["Y", "4i", 0.0897, 0, 0.4395], ["Y", "4i", 0.165, 0, 0.9741], ["Y", "4i", 0.2976, 0, 0.681], ["Y", "4i", 0.4663, 0, 0.2088], ["Rh", "2a", 0, 0, 0], ["Pd", "4i", 0.3115, 0, 0.2782]], "relaxed_in": "r²SCAN", "starting_structure": "a calculated one from the Alexandria database"}, "ground_state": {"method": "r²SCAN", "program": "our DFT code", "energy_above_hull_meV_per_atom": 59, "magnetic_order": "ferromagnetic"}, "notes_on_the_results": {"notes": ["By Löwdin's projections, Pd's d orbitals hold 9.24 electrons, and dxy + dx²−y² − (dxz + dyz)/2 − dz² is +0.03, with z along the axis of Vzz. These counts move charge from anions to cations, so they compare only between sites with like neighbours, and to about 0.03 electron. A positive imbalance makes Vzz more positive, but uneven p orbitals, which aren't counted, often outweigh it.", "At Y1, Y2, Y3, Y4 and Rh, a coarser mesh of k-points may change the gradient by up to a quarter, or by 0.04 × 10²¹ V/m² where it is small.", "Where the asymmetry is near 1, Vzz's sign and axis say little.", "The remaining notes are on the crystal's structure and ground state.", "DFT often gives a metal weak moments that the real one lacks, so this one's may not be real."]}, "run_times": {"this_property": ["Our DFT code, r²SCAN single point with electric field gradients, 2 runs (11 atoms, spin-polarised): 69 s (360 k-points) and 92 s (768 k-points) on 16 vCPUs (AMD EPYC).", "Our DFT code, r²SCAN single point (11 atoms, 360 k-points, spin-polarised): 68 s on 16 vCPUs (AMD EPYC).", "Together these used 61 vCPU-minutes."]}}